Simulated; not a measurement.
{"formula": "Sr2YGeS5", "space_group": "Cmc2_1", "property": "Bader charges", "method": {"name": "r²SCAN, with Bader's analysis of the density", "program": "our DFT code", "known_error": "In our tests on over 100 crystals, our DFT code's and VASP's mean charges of an element differed by 0.01 e in the median, and by about 0.3 e at most, in perchlorates, where our DFT code's match a calculation with all the electrons."}, "notes": ["Sites are numbered by element in the order of the structure's list, and are given only where an element's atoms differ by 0.05 e or more.", "A Bader charge is not an oxidation state: in a salt it's usually smaller, and in an alloy it also counts how the atoms share the space.", "Our own script averages the atoms' charges, and gives any maximum of the density on a bond between two like atoms of a non-metal or metalloid to those atoms.", "Electrons between the atoms, as in an electride, count as an atom's unless the density has a maximum there."], "structure": {"cell": {"a": 4.203, "b": 17.405, "c": 12.071}, "sites": [["Sr", "4a", 0, 0.1168, 0], ["Sr", "4a", 0, 0.1241, 0.3548], ["Y", "4a", 0, 0.2054, 0.656], ["Ge", "4a", 0, 0.4471, 0.2445], ["S", "4a", 0, 0.0409, 0.6646], ["S", "4a", 0, 0.2962, 0.0107], ["S", "4a", 0, 0.3189, 0.3111], ["S", "4a", 0, 0.3552, 0.6756], ["S", "4a", 0, 0.4983, 0.9128]], "relaxed_in": "r²SCAN", "starting_structure": "a calculated one from the Alexandria database"}, "values": {"mean_charges_e": {"Sr": 1.57, "Y": 2.02, "Ge": 1.07, "S": -1.25}, "charges_of_unlike_sites_e": {"S1": -0.97, "S2": -1.42, "S3": -1.25, "S4": -1.44, "S5": -1.15}, "mean_basin_volumes_Å3": {"Sr": 19.2, "Y": 14.8, "Ge": 14.8, "S": 30.6}}, "ground_state": {"method": "r²SCAN", "program": "our DFT code", "energy_above_hull_meV_per_atom": 64, "magnetic_order": "none"}, "run_times": {"this_property": ["Our DFT code, r²SCAN single point with Bader charges (18 atoms, 192 k-points): 30 s on 16 vCPUs (AMD EPYC)."]}}